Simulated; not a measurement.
{"formula": "BaLa2In2S7", "space_group": "Pbam", "property": "an insulator's quasiparticle gap, with spin–orbit coupling", "method": {"name": "G₀W₀ with spin–orbit coupling, starting from the crystal as relaxed in r²SCAN", "program": "dft", "run_in": "G₀W₀ with spin–orbit coupling", "as_run": ["G₀W₀ from r²SCAN, by the DFT code, on the structure that r²SCAN relaxed in the DFT code, with the screening's full dependence on frequency and without phonons. Each band edge is then moved as spin–orbit coupling moves it in r²SCAN."], "by_quantity": ["band gap, least direct gap: G₀W₀ from r²SCAN, plus r²SCAN's shift by spin–orbit coupling"], "in_general": "One step of many-body perturbation theory corrects the band edges, usually r²SCAN's. With elements beyond Ni, each then moves as spin–orbit coupling moves it in r²SCAN. Excitons and phonons are left out. On 23 heavy-atom crystals it missed measured gaps by 0.2 eV on average and 0.9 at worst, mostly too wide. Beyond those, CsF's was 0.8 too narrow. Copper's filled d levels make gaps about 1 eV too narrow, probably partly because our basis is incomplete. The DFT code calculates the quasiparticle levels, and r²SCAN's with and without the coupling. Our own scripts extrapolate the first in plane waves and k-points, interpolate them onto the crystal's denser bands, and add the coupling's effect.", "caveats": ["No parameter was fitted to measurement, but r²SCAN is G₀W₀'s usual start here because it came nearest to measured gaps in tests, which may have included this crystal."]}, "notes": ["G₀W₀ from r²SCAN, by the DFT code, on the structure that r²SCAN relaxed in the DFT code, with the screening's full dependence on frequency and without phonons. Each band edge is then moved as spin–orbit coupling moves it in r²SCAN."], "structure": {"cell": {"a": 11.678, "b": 12.505, "c": 4.09}, "sites": [["Ba", "2a", 0, 0, 0], ["La", "4g", 0.1195, 0.3551, 0], ["In", "4h", 0.2087, 0.6212, 0.5], ["S", "2d", 0, 0.5, 0.5], ["S", "4g", 0.1402, 0.7141, 0], ["S", "4h", 0.0861, 0.1944, 0.5], ["S", "4h", 0.2136, 0.9373, 0.5]], "relaxed_in": "r²SCAN", "starting_structure": "a calculated one from the Open Quantum Materials Database"}, "values": {"band_gap_by_G₀W₀_plus_r²SCAN's_shift_by_spin–orbit_coupling_in_eV": 2.59, "least_direct_gap_by_G₀W₀_plus_r²SCAN's_shift_by_spin–orbit_coupling_in_eV": 2.59, "excess_of_the_least_direct_gap_over_the_band_gap_by_G₀W₀_plus_r²SCAN's_shift_by_spin–orbit_coupling_in_eV": 0}, "notes_on_the_results": {"notes": ["Band gap in G₀W₀, with spin–orbit coupling: 2.59 eV, direct, at Γ. Without the coupling the band gap is 2.60 eV. The steps and the error that follow are of that gap.", "In r²SCAN, G₀W₀'s two edge states lie 1.77 eV apart. With bare exact exchange in place of r²SCAN's exchange and correlation they would lie 8.0 eV apart, so screening takes back 5.4 eV. The quasiparticles' weights Z are 0.77 at the top and 0.80 at the bottom.", "Convergence: 12 k-points, with the screening and the empty bands cut off at 100 eV, give an unconverged 2.46 eV. Extrapolating the mesh, from 4 and 12 points, changes that by +0.02 eV. Extrapolating the basis, by runs with harder PAW files and cutoffs of up to 260 eV on a coarser mesh, and by a remainder that is fitted to higher cutoffs in small cells, changes it by +0.12 eV. The numerical error is about ±0.06 eV, mostly from the basis."], "on_the_method": {"caveats": ["The numerical error is about ±0.06 eV, mostly from the basis."], "uncertainty_of_the_calculation": {"band gap": "0.06 eV"}}}, "run_times": {"this_calculation": ["G₀W₀@r²SCAN quasiparticle energies with their ground state, 3 runs (24 atoms): from 76 s (2 k-points, 1,456 bands, 100 eV screening cutoff) to 2.1 min (2 k-points, 1,575 bands, 105 eV screening cutoff) on 4 vCPUs (Intel Xeon), summing to 5.5 min.", "G₀W₀@r²SCAN quasiparticle energies with their ground state, 2 runs (24 atoms): 84 s (12 k-points, 1,456 bands, 100 eV screening cutoff) and 95 s (2 k-points, 2,990 bands, 165 eV screening cutoff) on 16 vCPUs.", "G₀W₀@r²SCAN quasiparticle energies with their ground state (24 atoms, 2 k-points, 5,802 bands, 260 eV screening cutoff): 3.7 min on 60 vCPUs (AMD EPYC).", "r²SCAN single point with band energies (24 atoms, 20 k-points, bands at 5 k-points): 23 s on 4 vCPUs (Intel Xeon).", "r²SCAN+SOC single point with band energies (24 atoms, 20 k-points, with a search for the band edges over many further k-points): 43 s on 16 vCPUs (AMD EPYC).", "Together these used 5.1 vCPU-hours."]}}